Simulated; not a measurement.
{"formula": "CaZr2IrO8", "space_group": "Cmmm", "property": "band gap and magnetic moments under pressure", "method": {"name": "r²SCAN, from cells of slightly less and more volume with the shape and atoms relaxed, at 0 K", "program": "dft", "known_error": "In our tests of r²SCAN on nine mostly stiff crystals without moments, the gap's dE/d ln V was on average 1.0 eV from the measured one and its dE/dP 7 meV per GPa, though a soft crystal's error per GPa can be many times that, and those tests say nothing of a magnet's slopes."}, "notes": ["The slopes leave out spin–orbit coupling, which can change them.", "The remaining notes are on the crystal's structure and ground state.", "The magnetic orders were compared without spin–orbit coupling, which is strong on Ir, and can change which is lowest.", "r²SCAN can choose the wrong magnetic order, or give one to a crystal that really has none."], "caution": "Some of these results are doubtful; see the notes after them.", "structure": {"cell": {"a": 6.794, "b": 6.878, "c": 6.548}, "sites": [["Ca", "2a", 0, 0, 0], ["Zr", "4l", 0, 0.5, 0.2457], ["Ir", "2d", 0, 0, 0.5], ["O", "4i", 0, 0.3191, 0], ["O", "4j", 0, 0.2862, 0.5], ["O", "8o", 0.1967, 0, 0.2919]], "relaxed_in": "r²SCAN", "starting_structure": "a calculated one from the Alexandria database"}, "values": {"gap_slope_with_pressure_meV_per_GPa": 1.5, "gap_slope_with_log_volume_eV": -0.27, "least_direct_gap_slope_with_log_volume_eV": -0.27, "log_moment_slope_with_log_volume": 0.17, "hydrostatic_bulk_modulus_GPa": 184}, "ground_state": {"method": "r²SCAN", "program": "dft", "energy_above_hull_meV_per_atom": 94, "band_gap_eV": 0.63, "band_gap_with_spin_orbit_eV": 0.54, "magnetic_order": "antiferromagnetic"}, "notes_on_the_results": {"notes": ["With 2% less and more volume (steps of 0.02 in ln V), and the shape and atoms relaxed, in the same magnetic order, the pressure changes by +3.84 and −3.51 GPa, which is a bulk modulus of 184 GPa. Each 1% of volume changes a by 0.34%, b by 0.42% and c by 0.24%.", "The r²SCAN gap changes by +6 meV when squeezed and by −5 meV when stretched, so dE/d ln V is −0.27 eV and dE/dP is 1.5 meV per GPa.", "The least direct gap changes by +5 meV when squeezed and by −5 meV when stretched, so its dE/d ln V is −0.27 eV and its dE/dP is 1.5 meV per GPa.", "The integral of the spin density's size, which is 0.22 μB per atom, changes by −0.33% when squeezed and by +0.33% when stretched, so d ln m/d ln V is 0.17.", "A slope of under 1 eV in the volume is within the method's error, so even its sign is unsure.", "The remaining notes are on the crystal's structure and ground state.", "Without a U, the gap in r²SCAN of a compound with moments on an open d shell can be several times too narrow."]}, "run_times": {"this_property": ["r²SCAN relaxation in a fixed cell, 6 runs (24 atoms, 128 k-points, spin-polarised): from 12 s (2 steps) to 36 s (5 steps) on 16 vCPUs, summing to 2.3 min.", "r²SCAN single point with band energies, 3 runs (24 atoms, 128 k-points, bands at 37 k-points, spin-polarised): 13 to 33 s each on 16 vCPUs, summing to 60 s.", "Together these used 53 vCPU-minutes."]}}